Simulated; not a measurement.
{"formula": "Zn2(TeO3)Br2", "space_group": "Pccn", "property": "orbital make-up of the electronic states", "method": {"name": "r²SCAN+rVV10, with Löwdin's projections of the states", "program": "our DFT code", "known_error": "In our tests on 61 crystals, our DFT code and VASP agreed within 0.05 eV on a centre and 1 point on a share nine times in ten, but another choice of orbitals often changes a share by 10 to 60% of itself, and typically moves a centre by 0.1 eV, or by 0.3 for an early metal's d and 0.7 for a metal's p."}, "notes": ["Our DFT code projects the states on free atoms' orbitals, made orthogonal by Löwdin's method, and our own script averages over energy, so counts and shares are approximate.", "A shell's centre is the mean energy of the middle 80% of its filled states, over all its element's atoms, and its marks are the means around their 10% and 90% points. Its count includes its share of the bonds, so a formally empty shell has one too.", "What a shell has below the lowest energy that is counted, as in the 2s bands of N, O and F, is left out, so its count can be short.", "In our tests against measurement (in arXiv:1505.05245 and arXiv:2007.11150), r²SCAN put the d states of Zn and Cd 1.6 to 3.2 eV too high.", "Energies are from the valence-band top, and states are counted down to −12 eV, or −17 for Zn 3d and Te 5s. A shell may have gaps between its marks, so its centre is a mean and needn't be a level. Weight in a distant band can pull a mark far out, and the centre too.", "The shares of the highest filled and the lowest empty state are means over any states that are degenerate with them. Those within 0.3 eV can differ, since a flatter band nearby can outweigh that state.", "The rest of the states lies in shells that aren't named, such as most elements' outer s, or in no orbital, as between the atoms. Most metals' empty p shells aren't projected on, so their neighbours' counts and shares take in part of that weight.", "These states are calculated without spin–orbit coupling, which would split Br 4p and Te 5p.", "The remaining notes are on the crystal's structure and ground state.", "The gap in r²SCAN+rVV10 is typically 20 to 30% too narrow, by our tests.", "With spin–orbit coupling a gap in r²SCAN+rVV10 is usually too narrow, so it needn't be nearer the real one than the gap without."], "caution": "The crystal's structure or ground state is in some doubt; see the notes after the results.", "values": {"filled_shells": {"Zn 3d": {"electrons_per_atom": 9.9, "centre_eV": -4.84, "lower_mark_eV": -5.8, "upper_mark_eV": -3.0}, "Te 5s": {"electrons_per_atom": 1.4, "centre_eV": -8.47, "lower_mark_eV": -10.2, "upper_mark_eV": -1.4}, "Te 5p": {"electrons_per_atom": 1.9, "centre_eV": -4.32, "lower_mark_eV": -6.3, "upper_mark_eV": -1.5}, "Br 4p": {"electrons_per_atom": 5.6, "centre_eV": -1.32, "lower_mark_eV": -3.7, "upper_mark_eV": -0.3}, "O 2p": {"electrons_per_atom": 5.1, "centre_eV": -3.16, "lower_mark_eV": -6.5, "upper_mark_eV": -0.9}}, "shares_within_0.3_eV_of_the_valence_band_top_percent": {"Br 4p": 74, "O 2p": 15, "Zn 3d": 5, "Te 5s": 3, "Te 5p": 2, "the rest": 1}, "shares_within_0.3_eV_of_the_conduction_band_bottom_percent": {"Te 5p": 57, "O 2p": 21, "Br 4p": 4, "the rest": 18}, "shares_of_the_highest_filled_state_percent": {"Br 4p": 79, "O 2p": 10, "Te 5s": 4, "Zn 3d": 3, "Te 5p": 2, "the rest": 1}, "shares_of_the_lowest_empty_state_percent": {"Te 5p": 60, "O 2p": 22, "Br 4p": 3, "the rest": 16}}, "structure": {"cell": {"a": 10.487, "b": 15.97, "c": 7.647}, "sites": [["Zn", "8e", 0.0089, 0.1078, 0.1591], ["Zn", "8e", 0.2361, 0.0237, 0.3998], ["Te", "8e", 0.0286, 0.0945, 0.7104], ["Br", "8e", 0.0877, 0.2122, 0.3471], ["Br", "8e", 0.2078, 0.6287, 0.4423], ["O", "8e", 0.0575, 0.0108, 0.3065], ["O", "8e", 0.0893, 0.0778, 0.94], ["O", "8e", 0.1895, 0.0535, 0.6447]], "relaxed_in": "r²SCAN+rVV10", "starting_structure": "a measured one from the Crystallography Open Database"}, "ground_state": {"method": "r²SCAN+rVV10", "program": "our DFT code", "energy_above_hull_meV_per_atom": 0, "magnetic_order": "none"}, "notes_on_the_results": {"notes": ["The remaining notes are on the crystal's structure and ground state.", "The ground state's band edges weren't searched for again with spin–orbit coupling, so its gap with that may be too wide."]}, "run_times": {"this_property": ["Our DFT code, r²SCAN+rVV10 single point with density of states (64 atoms, 36 k-points, 192-point k-mesh for the density of states): 8.9 min on 16 vCPUs (Intel Xeon)."]}}